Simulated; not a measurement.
{"formula": "TiMoCu", "space_group": "P4/nmm", "property": "surface energy and work function", "of": {"face": "(1 0 1)", "termination": "MoCu, with Ti at 0.92 Å beneath it as cut"}, "method": {"name": "r²SCAN on a slab", "program": "dft", "known_error": "In our r²SCAN tests, work functions were 0.2 eV too low on average and up to 0.7 (37 faces of 16 crystals), and five elements' mean surface energies within 21% of measurement; compounds' are untested."}, "notes": ["The surface stress is rough: in our test on one face of a metal, it went from 0.8 to 1.9 N/m with the mesh and the thickness.", "The cut breaks 13.6 Mo–Mo (2.69 to 3.14 Å), 13.6 Ti–Cu (2.63 Å), 13.6 Ti–Mo (2.74 Å), 6.8 Cu–Cu (2.55 Å), 6.8 Mo–Cu (3.02 Å) and 6.8 Ti–Ti (3.14 Å) bonds per nm², for the two new faces together.", "The slab is bare and stoichiometric. A learned potential (PET-OMat) chose its cut and starting positions, from which r²SCAN relaxed it. A reconstruction may have been missed, and no other thickness was tried."], "structure": {"origin_choice": 2, "cell": {"a": 3.137, "c": 8.828}, "sites": [["Ti", "2c", 0.25, 0.25, 0.232], ["Mo", "2c", 0.25, 0.25, 0.586], ["Cu", "2c", 0.25, 0.25, 0.9286]], "relaxed_in": "r²SCAN", "starting_structure": "a guess, made by putting other elements into another crystal's structure, and relaxing or resizing it with learned potentials", "slab": {"atoms": 30, "thickness_A": 14.8, "surface_cell": {"a": 3.14, "b": 9.37, "gamma": 90.0}}}, "values": {"surface_energy_J_per_m2": 2.77, "work_function_eV": 4.21, "tensile_surface_stress_averaged_over_directions_N_per_m": 2.4, "outer_atoms_move_out_from_slab_middle_A": {"Cu": -0.14, "Mo": -0.19}}, "ground_state": {"method": "r²SCAN", "program": "dft", "energy_above_hull_meV_per_atom": 0, "magnetic_order": "none"}, "run_times": {"this_property": ["The learned potential PET-OMat, first guess at the structure, which DFT may not use (6 atoms): 8 s on 4 vCPUs (AMD EPYC).", "The learned potential PET-OMat, screening and relaxations of candidate slabs, 3 runs (at most 112 atoms): from 29 s (1 face) to 2.8 min (13 faces) on 16 vCPUs (AMD EPYC), summing to 4.0 min.", "r²SCAN relaxation in a fixed cell, 4 runs (cell with vacuum): from 19 s (12 atoms, 144 k-points, 5 steps) to 3.8 min (60 atoms, 36 k-points, 5 steps) on 16 vCPUs (Intel Xeon), summing to 6.5 min.", "r²SCAN single point, 4 runs: from 32 s (6 atoms, 2,592 k-points) to 65 s (12 atoms, 324 k-points, cell with vacuum) on 4 vCPUs (Intel Xeon), summing to 3.3 min.", "r²SCAN single point, 4 runs: from 30 s (12 atoms, 1,512 k-points) to 3.3 min (60 atoms, 72 k-points, cell with vacuum) on 16 vCPUs (Intel Xeon), summing to 6.6 min.", "Together these used 4.8 vCPU-hours.", "These runs were for 4 cuts of its faces together."]}}